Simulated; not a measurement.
{"formula": "Fe2AlGe", "space_group": "P4/mmm", "property": "relaxed structure and formation energy", "method": {"name": "r²SCAN", "program": "dft", "known_error": "On magnetic metals in our tests, it missed measured formation enthalpies by 0.08 eV per atom and volumes by 2% on average. Its competing phases and elements may have used one too. Put on one zero, their energies agreed within 0.13 meV per atom in nine of ten, but about one magnetic run in fifty ended in another state."}, "notes": ["A learned potential took the relaxation's first steps, and DFT finished it. No distortion of lower symmetry was looked for, except any that an order of spins or orbitals brings, so the crystal may be unstable against one.", "The hull is built from a list of measured and predicted phases of these elements, in the same method. Most of those were relaxed by a learned potential and then loosely by DFT, which in a few left the potential's cell as it was.", "In our tests the cohesive energies of 22 transition metals missed by 0.4 eV per atom on average, and a compound carries its elements' errors in proportion.", "The states at the Fermi level are averaged over about 0.1 eV.", "The formation energy is relative to ferromagnetic bcc Fe, fcc Al and diamond Ge.", "r²SCAN puts the magnetic metals Cr, Fe and Co too low in energy beside many of their compounds, so one that has been made can seem unstable, most of all where that element is among its competing phases. In our tests, the formation energies of CoSb, Co₂P, Zr₂Co, HfCo₂, FeGe, FeSi and Cr₃Si lay about 0.1 to 0.2 eV per atom above measured ones, but those of Pt's alloys with Cr or Fe (CrPt₃, FePt, FePt₃ and Fe₃Pt) lay about as far below.", "r²SCAN can give a metal moments that are too large, or that the real one lacks, and can choose the wrong order."], "caution": "Some of these results are doubtful; see the notes after them.", "values": {"formation_energy_eV_per_atom": 0.005, "energy_above_hull_meV_per_atom": 175, "cohesive_energy_eV_per_atom": 4.2, "band_gap_eV": 0.0, "states_at_fermi_level_per_eV_per_atom": 0.73, "unenhanced_sommerfeld_coefficient_mJ_per_K2_per_mol_of_atoms": 1.72, "density_g_per_cm3": 7.16, "volume_Å3_per_atom": 12.25, "magnetic_order": "antiferromagnetic", "kind_of_order_is_decided_in_this_method": false, "net_moment_μB_per_formula_unit": 0.0, "dimensions_of_bonding": 3, "is_polar": false, "nearest_neighbours_Å": {"Fe–Al": 2.52, "Fe–Ge": 2.52}, "neighbours": {"Fe": "4 Al at 2.52 Å, 4 Ge at 2.52 Å and 4 Fe at 2.86 Å", "Al": "8 Fe at 2.52 Å and 4 Ge at 2.86 Å", "Ge": "8 Fe at 2.52 Å and 4 Al at 2.86 Å"}, "shortest_distances_of_other_pairs_Å": {"Al–Al": 3.0, "Ge–Ge": 3.0}, "lowest_mixture_of_other_formulas": [{"formula": "Fe2Al", "space_group": "P-3m1", "share_of_atoms": 0.75, "formation_energy_eV_per_atom": -0.227, "structure_is_from": "Alexandria"}, {"formula": "Ge", "share_of_atoms": 0.25}], "energy_above_that_mixture_meV_per_atom": 175}, "structure": {"cell": {"a": 4.04, "c": 3.002}, "sites": [["Fe", "2e", 0, 0.5, 0.5], ["Al", "1a", 0, 0, 0], ["Ge", "1c", 0.5, 0.5, 0]], "relaxed_in": "r²SCAN", "before_relaxation": {"source": "a calculated one from the Alexandria database", "space_group": "P4/mmm", "cell": {"a": 4.03, "c": 2.888}, "sites": [["Fe", "2e", 0, 0.5, 0.5], ["Al", "1a", 0, 0, 0], ["Ge", "1c", 0.5, 0.5, 0]]}}, "notes_on_the_results": {"notes": ["Another structure of this formula, one from the Materials Project in space group Fm-3m, lies 23 meV per atom above the crystal.", "The magnetic order is undecided, since a last start reached a state below the one that is given, and no other orders were tried there.", "Relaxed from the opposed order's symmetrised structure and larger moments, the crystal reaches a state with parallel spins that lies 33 meV per Fe below the state that is given."]}, "run_times": {"relaxation_and_ground_state": ["The learned potential PET-OMat, first guess at the structure, which DFT may not use (4 atoms): 13 s on 4 vCPUs (AMD EPYC).", "r²SCAN single point, 32 runs: from 4 s (4 atoms, 160 k-points, spin-polarised) to 22 s (16 atoms, 252 k-points, spin-polarised, light settings) on 4 vCPUs (AMD EPYC), summing to 5.0 min.", "r²SCAN single point, 2 runs (spin-polarised): 7 s (16 atoms, 256 k-points, light settings) and 12 s (8 atoms, 2,304 k-points) on 16 vCPUs (AMD EPYC).", "r²SCAN relaxation, 3 runs (4 atoms, spin-polarised): from 8 s (686 k-points, 4 steps) to 21 s (768 k-points, 15 steps) on 4 vCPUs (AMD EPYC), summing to 42 s.", "r²SCAN relaxation, 7 runs (spin-polarised): from 8 s (4 atoms, 784 k-points, 6 steps) to 27 s (4 atoms, 4,608 k-points, 7 steps) on 16 vCPUs (AMD EPYC), summing to 1.7 min.", "r²SCAN single point with band energies (4 atoms, 4,608 k-points, bands at 668 k-points, spin-polarised): 12 s on 16 vCPUs (AMD EPYC).", "Together these used 59 vCPU-minutes."]}}